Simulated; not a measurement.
{"series": "On fluorinated wurtzite ZnO(10-10), with 11.9 F per nm², a reagent hands one Cl to one Zn atom, and leaves with one of the surface's halogen atoms", "what_changes": "the reagent", "about": "These values are gathered from the members' own records, and the series may have further members that aren't given here. A pair of members is compared in the methods that have both. The methods disagree on it if two put it in opposite orders, each by more than any stated margin, and it's otherwise too close to tell if one is within that margin. Signs are counted likewise. A percentage is null where the mean size is within the margin. Agreement between methods doesn't show that they're right.", "quantities": [{"quantity": "the barrier from the lowest earlier minimum on the surface to the saddle, in eV", "methods_and_checks": ["A model of a step in thermal atomic layer etching. Materials and reagents are varied systematically, so this pair needn't be a known or workable etch. A star marks what is bound to the surface. Each gas is the one written molecule, though some would condense or form dimers, as those of Al and Ga do strongly. Plane-wave PAW DFT on slabs in the DFT code, with no zero-point terms. A learned potential proposed the structures, r²SCAN+rVV10 converged them, and any other method is a single point on those. This sort missed our check against the temperatures at which chlorosilanes begin to exchange Cl for F on fluoride powders, which tests only an order. Over 14 cases, the path's highest point over the free reagent in r²SCAN+rVV10 put 16 of 22 like pairs (73%) in the measured order, where the mark was 75% and chance gives 50%. No other reagent or sort of surface was tested. Si(CH₃)₄, which doesn't react, lay above SiCl₄ on 5 of the 5 fluorides that have both values, where the mark was 5 of 6. No single step's measured barrier was found. RPBE has no dispersion term, so can put a state that dispersion binds, as it does a large adsorbed molecule, far too high. The methods' agreement is therefore also counted without it. A search with twice the effort and another seed led DFT to a highest saddle or a product over 0.1 eV lower in 8 of 28 repeated cases (by up to 1.19 eV), and to another sort of outcome in 3. On bare oxides alone, it found a lower one in 4 of 7. "], "members": [{"member": "AlCl(CH₃)₂", "note": "F* + AlCl(CH₃)₂ → Cl* + AlF(CH₃)₂. Al goes to a bridging F of the same Zn atom. The Al–F bond is already made at the path's start, and its forming may have a barrier. In r²SCAN+rVV10 this path's own products lie 1.3 eV above the saddle. It's on the prepared surface, which can rebuild to a lower form.", "r²SCAN+rVV10": 0.02, "HSE06-D3(BJ)": 0.05, "rev-vdW-DF2": 0.04, "RPBE": 0.14}, {"member": "AlCl₂(CH₃)", "note": "F* + AlCl₂(CH₃) → Cl* + AlFCl(CH₃). Al goes to a bridging F of the same Zn atom. The Al–F bond is already made at the path's start, and its forming may have a barrier. In r²SCAN+rVV10 this path's own products lie 1.2 eV above the saddle. It's on the prepared surface, which can rebuild to a lower form.", "r²SCAN+rVV10": 0.03, "HSE06-D3(BJ)": 0.07, "rev-vdW-DF2": 0.06, "RPBE": 0.18, "ωB97M-V": 0.01}, {"member": "AlCl₃", "note": "F* + AlCl₃ → Cl* + AlFCl₂. Al goes to a bridging F that isn't bonded to that Zn atom. The path's last stretch only trades one F for another, and may not be needed. In r²SCAN+rVV10 this path's own products lie 1.2 eV above the saddle. No path was converged up to one of its minima, so a higher saddle may lie there. Other bonds have also changed by the path's end. Another bond has changed by its saddle, so its barrier may be partly another reaction's. It's on the prepared surface, which can rebuild to a lower form. Other bonds changed too, so its value isn't this step's."}, {"member": "BCl₃", "note": "F* + BCl₃ → Cl* + BFCl₂. B goes to a bridging F of the same Zn atom. The B–F bond is already made at the path's start, and its forming may have a barrier. It's on the prepared surface, which can rebuild to a lower form. A path with no barrier was found."}, {"member": "BFCl₂", "note": "F* + BFCl₂ → Cl* + BF₂Cl. B goes to a bridging F of the same Zn atom. Another pose relaxed to a reacted state, so there may be an easier way. The B–F bond forms before the path's start. Any barrier on the way into that adduct is unknown. It's on the prepared surface, which can rebuild to a lower form. Its own record lists a doubt.", "r²SCAN+rVV10": 0.09, "HSE06-D3(BJ)": 0.06, "rev-vdW-DF2": 0.02, "RPBE": -0.09, "ωB97M-V": 0.06}, {"member": "BF₂Cl", "note": "F* + BF₂Cl → Cl* + BF₃. B goes to a bridging F of the same Zn atom. It's on the prepared surface, which can rebuild to a lower form. A path with no barrier was found."}, {"member": "CCl₄", "note": "F* + CCl₄ → Cl* + CFCl₃. C goes to a bridging F that isn't bonded to that Zn atom. On its way CCl₃ is held as a cation, with a Bader charge of +0.8. The path starts after a move of one of the surface's F, whose barrier is unknown. It's on the prepared surface, which can rebuild to a lower form. Its own record lists a doubt.", "r²SCAN+rVV10": 0.44, "HSE06-D3(BJ)": 0.79, "rev-vdW-DF2": 0.58, "RPBE": 1.09}, {"member": "CH₃COCl", "note": "F* + CH₃COCl → Cl* + CH₃COF. C goes to a bridging F of the same Zn atom. The path starts after a move of one of the surface's F, whose barrier is unknown. It's on the prepared surface, which can rebuild to a lower form. Its own record lists a doubt. It counts from the gas bound at another site.", "r²SCAN+rVV10": 0.22, "HSE06-D3(BJ)": 0.58, "rev-vdW-DF2": 0.48, "RPBE": 1.16, "ωB97M-V": 0.29}, {"member": "GaCl₃", "note": "F* + GaCl₃ → Cl* + GaFCl₂. Ga goes to a bridging F that isn't bonded to that Zn atom. The path also pulls the metal atom from its site. In r²SCAN+rVV10 this path's own products lie 1.6 eV above the saddle. No path was converged up to one of its minima, so a higher saddle may lie there. In r²SCAN+rVV10 another proposed path, which wasn't followed, has a saddle 0.5 eV lower. It's on the prepared surface, which can rebuild to a lower form. Its path ends far above the lowest product."}, {"member": "GeCl₄", "note": "F* + GeCl₄ → Cl* + GeFCl₃. Ge goes to a bridging F of the same Zn atom. It's on the prepared surface, which can rebuild to a lower form.", "r²SCAN+rVV10": 0.51, "HSE06-D3(BJ)": 0.57, "rev-vdW-DF2": 0.5, "RPBE": 0.62, "ωB97M-V": 0.56}, {"member": "HCl", "note": "F* + HCl → Cl* + HF. H goes to a bridging F of the same Zn atom. It's on the prepared surface, which can rebuild to a lower form. Its own record lists a doubt.", "r²SCAN+rVV10": 0.08, "HSE06-D3(BJ)": 0.11, "rev-vdW-DF2": 0.1, "RPBE": 0.16, "ωB97M-V": 0.17}, {"member": "HfCl₄", "note": "No reliable value was found."}, {"member": "MoO₂Cl₂", "note": "No reliable value was found."}, {"member": "NbCl₅", "note": "F* + NbCl₅ → Cl* + NbFCl₄. Nb goes to a bridging F of the same Zn atom. It's on the prepared surface, which can rebuild to a lower form. The path rises with no saddle."}, {"member": "PCl₃", "note": "F* + PCl₃ → Cl* + PFCl₂. P goes to a bridging F that isn't bonded to that Zn atom. The path starts after a move of one of the surface's F, whose barrier is unknown. It's on the prepared surface, which can rebuild to a lower form. Its own record lists a doubt. It counts from the gas bound at another site.", "r²SCAN+rVV10": 0.52, "HSE06-D3(BJ)": 0.56, "rev-vdW-DF2": 0.56, "RPBE": 0.69, "ωB97M-V": 0.65}, {"member": "SOCl₂", "note": "F* + SOCl₂ → Cl* + SOFCl. S goes to a bridging F that isn't bonded to that Zn atom. In r²SCAN+rVV10 this path's own products lie 0.2 eV above the saddle. It's on the prepared surface, which can rebuild to a lower form. Its own record lists a doubt.", "r²SCAN+rVV10": 0.61, "HSE06-D3(BJ)": 0.86, "rev-vdW-DF2": 0.61, "RPBE": 0.98, "ωB97M-V": 0.75}, {"member": "SiCl(CH₃)₃", "note": "F* + SiCl(CH₃)₃ → Cl* + SiF(CH₃)₃. Si goes to a bridging F of the same Zn atom. It's on the prepared surface, which can rebuild to a lower form.", "r²SCAN+rVV10": 0.65, "HSE06-D3(BJ)": 0.71, "rev-vdW-DF2": 0.65, "RPBE": 0.75, "ωB97M-V": 0.65}, {"member": "SiCl₂(CH₃)₂", "note": "F* + SiCl₂(CH₃)₂ → Cl* + SiFCl(CH₃)₂. Si goes to a bridging F of the same Zn atom. The path starts after a move of one of the surface's F, whose barrier is unknown. It's on the prepared surface, which can rebuild to a lower form. Its own record lists a doubt.", "r²SCAN+rVV10": 0.6, "HSE06-D3(BJ)": 0.63, "RPBE": 0.64, "ωB97M-V": 0.61}, {"member": "SiCl₃(CH₃)", "note": "F* + SiCl₃(CH₃) → Cl* + SiFCl₂(CH₃). Si goes to a bridging F of the same Zn atom. It's on the prepared surface, which can rebuild to a lower form.", "r²SCAN+rVV10": 0.54, "HSE06-D3(BJ)": 0.61, "rev-vdW-DF2": 0.6, "RPBE": 0.82, "ωB97M-V": 0.58}, {"member": "SiCl₄", "note": "F* + SiCl₄ → Cl* + SiFCl₃. Si goes to a bridging F of the same Zn atom. It's on the prepared surface, which can rebuild to a lower form.", "r²SCAN+rVV10": 0.56, "HSE06-D3(BJ)": 0.61, "rev-vdW-DF2": 0.6, "RPBE": 0.84, "ωB97M-V": 0.6}, {"member": "SiFCl₃", "note": "F* + SiFCl₃ → Cl* + SiF₂Cl₂. Si goes to a bridging F of the same Zn atom. The Si–F bond forms before the path's start. A rough scan in DFT found no higher saddle on the way into that adduct. It's on the prepared surface, which can rebuild to a lower form.", "r²SCAN+rVV10": 0.46, "HSE06-D3(BJ)": 0.5, "rev-vdW-DF2": 0.51, "RPBE": 0.78, "ωB97M-V": 0.44}, {"member": "SiF₂Cl₂", "note": "F* + SiF₂Cl₂ → Cl* + SiF₃Cl. Si goes to a bridging F of the same Zn atom. It's on the prepared surface, which can rebuild to a lower form.", "r²SCAN+rVV10": 0.39, "HSE06-D3(BJ)": 0.43, "rev-vdW-DF2": 0.46, "RPBE": 0.71, "ωB97M-V": 0.42}, {"member": "SiF₃Cl", "note": "F* + SiF₃Cl → Cl* + SiF₄. Si goes to a bridging F that isn't bonded to that Zn atom. The Si–F bond is already made at the path's start, so its saddle is only a later part's, and an earlier one may lie higher. The path starts after a move of one of the surface's F, whose barrier is unknown. It's on the prepared surface, which can rebuild to a lower form. Its own record lists a doubt.", "r²SCAN+rVV10": 0.67, "HSE06-D3(BJ)": 0.58, "rev-vdW-DF2": 0.46, "RPBE": 0.19, "ωB97M-V": 0.65}, {"member": "SiHCl(CH₃)₂", "note": "F* + SiHCl(CH₃)₂ → Cl* + SiHF(CH₃)₂. Si goes to a bridging F of the same Zn atom. In r²SCAN+rVV10 another proposed path, which wasn't followed, has a saddle 0.2 eV lower. It's on the prepared surface, which can rebuild to a lower form. Its own record lists a doubt. ", "r²SCAN+rVV10": 0.52, "rev-vdW-DF2": 0.52, "RPBE": 0.6, "ωB97M-V": 0.53}, {"member": "SiHCl₃", "note": "F* + SiHCl₃ → Cl* + SiHFCl₂. Si goes to a bridging F that isn't bonded to that Zn atom. The Si–F bond is already made at the path's start, so its saddle is only a later part's, and an earlier one may lie higher. The path starts after a move of one of the surface's F, whose barrier is unknown. Once the gas had left, the ligand moved to another atom. It's on the prepared surface, which can rebuild to a lower form. Only a part of the step has a saddle."}, {"member": "SiH₂Cl₂", "note": "F* + SiH₂Cl₂ → Cl* + SiH₂FCl. Si goes to a bridging F of the same Zn atom. It's on the prepared surface, which can rebuild to a lower form.", "r²SCAN+rVV10": 0.43, "HSE06-D3(BJ)": 0.49, "rev-vdW-DF2": 0.49, "RPBE": 0.63, "ωB97M-V": 0.48}, {"member": "SnCl₂", "note": "F* + SnCl₂ → Cl* + SnFCl. Sn goes to a bridging F of the same Zn atom. The Sn–F bond is already made at the path's start, and its forming may have a barrier. It's on the prepared surface, which can rebuild to a lower form. A path with no barrier was found."}, {"member": "SnCl₄", "note": "No reliable value was found."}, {"member": "TaCl₅", "note": "F* + TaCl₅ → Cl* + TaFCl₄. Ta goes to a bridging F of the same Zn atom. The Ta–F bond is already made at the path's start, and its forming may have a barrier. In r²SCAN+rVV10 this path's own products lie 0.7 eV above the saddle. It's on the prepared surface, which can rebuild to a lower form.", "r²SCAN+rVV10": 0.3, "HSE06-D3(BJ)": 0.23, "rev-vdW-DF2": 0.2, "RPBE": -0.04, "ωB97M-V": 0.28}, {"member": "TiCl₄", "note": "F* + TiCl₄ → Cl* + TiFCl₃. Ti goes to a bridging F of the same Zn atom. The Ti–F bond is already made at the path's start, and its forming may have a barrier. The path's last stretch only trades one F for another, and may not be needed. No path was converged up to one of its minima, so a higher saddle may lie there. It's on the prepared surface, which can rebuild to a lower form. Only a part of the step has a saddle."}, {"member": "WCl₆", "note": "F* + WCl₆ → Cl* + WFCl₅. W goes to a bridging F of the same Zn atom. It's on the prepared surface, which can rebuild to a lower form.", "r²SCAN+rVV10": 0.56, "HSE06-D3(BJ)": 0.57, "rev-vdW-DF2": 0.6, "RPBE": 0.92}, {"member": "ZrCl₄", "note": "No reliable value was found."}]}, {"quantity": "the largest rise on the whole way from the reactants to the products, any desorption included, in eV", "methods_and_checks": ["A model of a step in thermal atomic layer etching. Materials and reagents are varied systematically, so this pair needn't be a known or workable etch. A star marks what is bound to the surface. Each gas is the one written molecule, though some would condense or form dimers, as those of Al and Ga do strongly. Plane-wave PAW DFT on slabs in the DFT code, with no zero-point terms. A learned potential proposed the structures, r²SCAN+rVV10 converged them, and any other method is a single point on those. This sort missed our check against the temperatures at which chlorosilanes begin to exchange Cl for F on fluoride powders, which tests only an order. Over 14 cases, the path's highest point over the free reagent in r²SCAN+rVV10 put 16 of 22 like pairs (73%) in the measured order, where the mark was 75% and chance gives 50%. No other reagent or sort of surface was tested. Si(CH₃)₄, which doesn't react, lay above SiCl₄ on 5 of the 5 fluorides that have both values, where the mark was 5 of 6. No single step's measured barrier was found. RPBE has no dispersion term, so can put a state that dispersion binds, as it does a large adsorbed molecule, far too high. The methods' agreement is therefore also counted without it. A search with twice the effort and another seed led DFT to a highest saddle or a product over 0.1 eV lower in 8 of 28 repeated cases (by up to 1.19 eV), and to another sort of outcome in 3. On bare oxides alone, it found a lower one in 4 of 7. "]}, {"quantity": "the saddle's energy from the gas, in eV", "methods_and_checks": ["A model of a step in thermal atomic layer etching. Materials and reagents are varied systematically, so this pair needn't be a known or workable etch. A star marks what is bound to the surface. Each gas is the one written molecule, though some would condense or form dimers, as those of Al and Ga do strongly. Plane-wave PAW DFT on slabs in the DFT code, with no zero-point terms. A learned potential proposed the structures, r²SCAN+rVV10 converged them, and any other method is a single point on those. This sort missed our check against the temperatures at which chlorosilanes begin to exchange Cl for F on fluoride powders, which tests only an order. Over 14 cases, the path's highest point over the free reagent in r²SCAN+rVV10 put 16 of 22 like pairs (73%) in the measured order, where the mark was 75% and chance gives 50%. No other reagent or sort of surface was tested. Si(CH₃)₄, which doesn't react, lay above SiCl₄ on 5 of the 5 fluorides that have both values, where the mark was 5 of 6. No single step's measured barrier was found. RPBE has no dispersion term, so can put a state that dispersion binds, as it does a large adsorbed molecule, far too high. The methods' agreement is therefore also counted without it. A search with twice the effort and another seed led DFT to a highest saddle or a product over 0.1 eV lower in 8 of 28 repeated cases (by up to 1.19 eV), and to another sort of outcome in 3. On bare oxides alone, it found a lower one in 4 of 7. "]}, {"quantity": "the adsorption energy, in eV", "methods_and_checks": ["A model of a step in thermal atomic layer etching. Materials and reagents are varied systematically, so this pair needn't be a known or workable etch. A star marks what is bound to the surface. Each gas is the one written molecule, though some would condense or form dimers, as those of Al and Ga do strongly. Plane-wave PAW DFT on slabs in the DFT code, with no zero-point terms. A learned potential proposed the structures, r²SCAN+rVV10 converged them, and any other method is a single point on those. This sort missed our check against the temperatures at which chlorosilanes begin to exchange Cl for F on fluoride powders, which tests only an order. Over 14 cases, the path's highest point over the free reagent in r²SCAN+rVV10 put 16 of 22 like pairs (73%) in the measured order, where the mark was 75% and chance gives 50%. No other reagent or sort of surface was tested. Si(CH₃)₄, which doesn't react, lay above SiCl₄ on 5 of the 5 fluorides that have both values, where the mark was 5 of 6. No single step's measured barrier was found. RPBE has no dispersion term, so can put a state that dispersion binds, as it does a large adsorbed molecule, far too high. The methods' agreement is therefore also counted without it. A search with twice the effort and another seed led DFT to a highest saddle or a product over 0.1 eV lower in 8 of 28 repeated cases (by up to 1.19 eV), and to another sort of outcome in 3. On bare oxides alone, it found a lower one in 4 of 7. "], "members": [{"member": "AlCl(CH₃)₂", "note": "F* + AlCl(CH₃)₂ → Cl* + AlF(CH₃)₂. The gas is bound as an adduct, by its Al to the surface's F. It's on the prepared surface, which can rebuild to a lower form.", "r²SCAN+rVV10": -2.04, "HSE06-D3(BJ)": -1.95, "rev-vdW-DF2": -1.69, "RPBE": -0.59}, {"member": "AlCl₂(CH₃)", "note": "F* + AlCl₂(CH₃) → Cl* + AlFCl(CH₃). The gas is bound as an adduct, by its Al to the surface's F. It's on the prepared surface, which can rebuild to a lower form.", "r²SCAN+rVV10": -2.03, "HSE06-D3(BJ)": -1.95, "rev-vdW-DF2": -1.66, "RPBE": -0.6, "ωB97M-V": -1.96}, {"member": "AlCl₃", "note": "F* + AlCl₃ → Cl* + AlFCl₂. The gas is bound as an adduct, by its Al to the surface's O. A ligand has all but passed to the surface. It's on the prepared surface, which can rebuild to a lower form. Its own record lists a doubt.", "r²SCAN+rVV10": -2.24, "HSE06-D3(BJ)": -2.08, "rev-vdW-DF2": -1.61, "RPBE": -0.04, "ωB97M-V": -2.16}, {"member": "BCl₃", "note": "F* + BCl₃ → Cl* + BFCl₂. The gas is bound as an adduct, by its B to the surface's F. It's on the prepared surface, which can rebuild to a lower form. Its own record lists a doubt.", "r²SCAN+rVV10": -1.18, "HSE06-D3(BJ)": -1.1, "rev-vdW-DF2": -0.86, "RPBE": 0.22, "ωB97M-V": -1.1}, {"member": "BFCl₂", "note": "F* + BFCl₂ → Cl* + BF₂Cl. The gas is bound as an adduct, by its B to the surface's F. It's on the prepared surface, which can rebuild to a lower form. Its own record lists a doubt.", "r²SCAN+rVV10": -1.18, "HSE06-D3(BJ)": -1.09, "rev-vdW-DF2": -0.86, "RPBE": 0.08, "ωB97M-V": -1.08}, {"member": "BF₂Cl", "note": "F* + BF₂Cl → Cl* + BF₃. The gas is bound as an adduct, by its B to the surface's F. It's on the prepared surface, which can rebuild to a lower form.", "r²SCAN+rVV10": -1.11, "HSE06-D3(BJ)": -0.95, "rev-vdW-DF2": -0.75, "RPBE": 0.13, "ωB97M-V": -1.01}, {"member": "CCl₄", "note": "F* + CCl₄ → Cl* + CFCl₃. It's on the prepared surface, which can rebuild to a lower form. Its own record lists a doubt.", "r²SCAN+rVV10": -0.52, "HSE06-D3(BJ)": -0.47, "rev-vdW-DF2": -0.35, "RPBE": 0.45}, {"member": "CH₃COCl", "note": "F* + CH₃COCl → Cl* + CH₃COF. It's on the prepared surface, which can rebuild to a lower form. Its own record lists a doubt.", "r²SCAN+rVV10": -0.8, "HSE06-D3(BJ)": -0.8, "rev-vdW-DF2": -0.7, "RPBE": -0.17, "ωB97M-V": -0.83}, {"member": "GaCl₃", "note": "F* + GaCl₃ → Cl* + GaFCl₂. The gas is bound as an adduct, by its Ga to the surface's O. It's on the prepared surface, which can rebuild to a lower form. Its own record lists a doubt.", "r²SCAN+rVV10": -1.4, "HSE06-D3(BJ)": -1.15, "rev-vdW-DF2": -0.8, "RPBE": 0.72, "ωB97M-V": -1.24}, {"member": "GeCl₄", "note": "F* + GeCl₄ → Cl* + GeFCl₃. It's on the prepared surface, which can rebuild to a lower form.", "r²SCAN+rVV10": -0.57, "HSE06-D3(BJ)": -0.59, "rev-vdW-DF2": -0.4, "RPBE": 0.41, "ωB97M-V": -0.57}, {"member": "HCl", "note": "F* + HCl → Cl* + HF. It's on the prepared surface, which can rebuild to a lower form. Its own record lists a doubt.", "r²SCAN+rVV10": -0.43, "HSE06-D3(BJ)": -0.34, "rev-vdW-DF2": -0.27, "RPBE": 0.26, "ωB97M-V": -0.36}, {"member": "HfCl₄", "note": "F* + HfCl₄ → Cl* + HfFCl₃. The gas is bound as an adduct, by its Hf to the surface's O. It's on the prepared surface, which can rebuild to a lower form. Its own record lists a doubt. In the adsorbed complex, from which the barrier counts, a Cl bridges to Zn134, which has moved 1.9 Å from its site and let go of O118. That Hf–Cl bond is 17% longer than in the gas, and a second Cl bridges to Zn132, which is equivalent to the reacting atom and has let go of F140. ", "r²SCAN+rVV10": -2.33, "HSE06-D3(BJ)": -2.23, "rev-vdW-DF2": -1.72, "RPBE": 0.01, "ωB97M-V": -2.38}, {"member": "MoO₂Cl₂", "note": "F* + MoO₂Cl₂ → Cl* + MoO₂FCl. The gas is bound as an adduct, by its Mo to the surface's O. It's on the prepared surface, which can rebuild to a lower form. HSE06-D3(BJ) is less sure here. Its own record lists a doubt. In the adsorbed complex, from which the barrier counts, the gas's O147 has taken the site of F139, which has moved 2.4 Å, and Zn136 has let go of O128. The barrier includes undoing both. No path straight on from that complex was calculated, so the exchange may be easier. So there may be an easier way, and no value counts from it.", "r²SCAN+rVV10": -1.27, "HSE06-D3(BJ)": -0.85, "ωB97M-V": -1.09}, {"member": "NbCl₅", "note": "F* + NbCl₅ → Cl* + NbFCl₄. The gas is bound as an adduct, by its Nb to the surface's F. A ligand has all but passed to the surface. It's on the prepared surface, which can rebuild to a lower form. Its own record lists a doubt.", "r²SCAN+rVV10": -1.73, "HSE06-D3(BJ)": -1.67, "rev-vdW-DF2": -1.32, "RPBE": 0.1, "ωB97M-V": -1.73}, {"member": "PCl₃", "note": "F* + PCl₃ → Cl* + PFCl₂. It's on the prepared surface, which can rebuild to a lower form. Its own record lists a doubt.", "r²SCAN+rVV10": -0.68, "HSE06-D3(BJ)": -0.61, "rev-vdW-DF2": -0.42, "RPBE": 0.61, "ωB97M-V": -0.57}, {"member": "SOCl₂", "note": "F* + SOCl₂ → Cl* + SOFCl. It's on the prepared surface, which can rebuild to a lower form. Its own record lists a doubt.", "r²SCAN+rVV10": -0.61, "HSE06-D3(BJ)": -0.49, "rev-vdW-DF2": -0.32, "RPBE": 0.69, "ωB97M-V": -0.56}, {"member": "SiCl(CH₃)₃", "note": "F* + SiCl(CH₃)₃ → Cl* + SiF(CH₃)₃. It's on the prepared surface, which can rebuild to a lower form.", "r²SCAN+rVV10": -0.71, "HSE06-D3(BJ)": -0.66, "rev-vdW-DF2": -0.5, "RPBE": 0.49, "ωB97M-V": -0.69}, {"member": "SiCl₂(CH₃)₂", "note": "F* + SiCl₂(CH₃)₂ → Cl* + SiFCl(CH₃)₂. It's on the prepared surface, which can rebuild to a lower form. Its own record lists a doubt.", "r²SCAN+rVV10": -0.68, "HSE06-D3(BJ)": -0.66, "rev-vdW-DF2": -0.48, "RPBE": 0.46, "ωB97M-V": -0.67}, {"member": "SiCl₃(CH₃)", "note": "F* + SiCl₃(CH₃) → Cl* + SiFCl₂(CH₃). It's on the prepared surface, which can rebuild to a lower form.", "r²SCAN+rVV10": -0.61, "HSE06-D3(BJ)": -0.61, "rev-vdW-DF2": -0.43, "RPBE": 0.41, "ωB97M-V": -0.6}, {"member": "SiCl₄", "note": "F* + SiCl₄ → Cl* + SiFCl₃. It's on the prepared surface, which can rebuild to a lower form.", "r²SCAN+rVV10": -0.54, "HSE06-D3(BJ)": -0.56, "rev-vdW-DF2": -0.38, "RPBE": 0.41, "ωB97M-V": -0.53}, {"member": "SiFCl₃", "note": "F* + SiFCl₃ → Cl* + SiF₂Cl₂. It's on the prepared surface, which can rebuild to a lower form.", "rev-vdW-DF2": -0.38, "RPBE": 0.34, "ωB97M-V": -0.52}, {"member": "SiF₂Cl₂", "note": "F* + SiF₂Cl₂ → Cl* + SiF₃Cl. It's on the prepared surface, which can rebuild to a lower form.", "r²SCAN+rVV10": -0.49, "HSE06-D3(BJ)": -0.47, "rev-vdW-DF2": -0.32, "RPBE": 0.33, "ωB97M-V": -0.47}, {"member": "SiF₃Cl", "note": "F* + SiF₃Cl → Cl* + SiF₄. The gas is bound as an adduct, by its Si to the surface's O. It's on the prepared surface, which can rebuild to a lower form. Its own record lists a doubt.", "r²SCAN+rVV10": -0.58, "HSE06-D3(BJ)": -0.22, "rev-vdW-DF2": 0.1, "RPBE": 1.69, "ωB97M-V": -0.43}, {"member": "SiHCl(CH₃)₂", "note": "F* + SiHCl(CH₃)₂ → Cl* + SiHF(CH₃)₂. It's on the prepared surface, which can rebuild to a lower form. Its own record lists a doubt.", "r²SCAN+rVV10": -0.63, "HSE06-D3(BJ)": -0.58, "rev-vdW-DF2": -0.43, "RPBE": 0.5, "ωB97M-V": -0.61}, {"member": "SiHCl₃", "note": "F* + SiHCl₃ → Cl* + SiHFCl₂. Once the gas had left, the ligand moved to another atom. It's on the prepared surface, which can rebuild to a lower form. Its own record lists a doubt.", "r²SCAN+rVV10": -0.54, "rev-vdW-DF2": -0.39, "RPBE": 0.38, "ωB97M-V": -0.54}, {"member": "SiH₂Cl₂", "note": "F* + SiH₂Cl₂ → Cl* + SiH₂FCl. It's on the prepared surface, which can rebuild to a lower form.", "HSE06-D3(BJ)": -0.54, "rev-vdW-DF2": -0.39, "RPBE": 0.38, "ωB97M-V": -0.54}, {"member": "SnCl₂", "note": "F* + SnCl₂ → Cl* + SnFCl. The gas is bound as an adduct, by its Sn to the surface's F. It's on the prepared surface, which can rebuild to a lower form. Its own record lists a doubt.", "r²SCAN+rVV10": -1.49, "HSE06-D3(BJ)": -1.37, "rev-vdW-DF2": -1.1, "RPBE": 0.09, "ωB97M-V": -1.41}, {"member": "SnCl₄", "note": "F* + SnCl₄ → Cl* + SnFCl₃. The gas is bound as an adduct, by its Sn to the surface's F. It's on the prepared surface, which can rebuild to a lower form. Its own record lists a doubt.", "r²SCAN+rVV10": -1.1, "HSE06-D3(BJ)": -0.91, "rev-vdW-DF2": -0.68, "RPBE": 0.51, "ωB97M-V": -0.94}, {"member": "TaCl₅", "note": "F* + TaCl₅ → Cl* + TaFCl₄. The gas is bound as an adduct, by its Ta to the surface's F. It's on the prepared surface, which can rebuild to a lower form.", "r²SCAN+rVV10": -1.8, "HSE06-D3(BJ)": -1.75, "rev-vdW-DF2": -1.37, "RPBE": 0.04, "ωB97M-V": -1.8}, {"member": "TiCl₄", "note": "No reliable value was found."}, {"member": "WCl₆", "note": "F* + WCl₆ → Cl* + WFCl₅. It's on the prepared surface, which can rebuild to a lower form.", "r²SCAN+rVV10": -0.63, "HSE06-D3(BJ)": -0.69, "rev-vdW-DF2": -0.42, "RPBE": 0.59}, {"member": "ZrCl₄", "note": "F* + ZrCl₄ → Cl* + ZrFCl₃. The gas is bound as an adduct, by its Zr to the surface's O. It's on the prepared surface, which can rebuild to a lower form. Its own record lists a doubt. In the adsorbed complex, from which the barrier counts, a Cl bridges to Zn133, which has moved 1.9 Å from its site and let go of O117. That Zr–Cl bond is 17% longer than in the gas, and a second Cl bridges to Zn130, which has let go of F138. ", "r²SCAN+rVV10": -2.29, "HSE06-D3(BJ)": -2.21, "rev-vdW-DF2": -1.69, "RPBE": 0.05, "ωB97M-V": -2.36}]}, {"quantity": "the reaction energy, in eV", "methods_and_checks": ["A model of a step in thermal atomic layer etching. Materials and reagents are varied systematically, so this pair needn't be a known or workable etch. A star marks what is bound to the surface. Each gas is the one written molecule, though some would condense or form dimers, as those of Al and Ga do strongly. Plane-wave PAW DFT on slabs in the DFT code, with no zero-point terms. A learned potential proposed the structures, r²SCAN+rVV10 converged them, and any other method is a single point on those. This sort missed our check against the temperatures at which chlorosilanes begin to exchange Cl for F on fluoride powders, which tests only an order. Over 14 cases, the path's highest point over the free reagent in r²SCAN+rVV10 put 16 of 22 like pairs (73%) in the measured order, where the mark was 75% and chance gives 50%. No other reagent or sort of surface was tested. Si(CH₃)₄, which doesn't react, lay above SiCl₄ on 5 of the 5 fluorides that have both values, where the mark was 5 of 6. No single step's measured barrier was found. RPBE has no dispersion term, so can put a state that dispersion binds, as it does a large adsorbed molecule, far too high. The methods' agreement is therefore also counted without it. A search with twice the effort and another seed led DFT to a highest saddle or a product over 0.1 eV lower in 8 of 28 repeated cases (by up to 1.19 eV), and to another sort of outcome in 3. On bare oxides alone, it found a lower one in 4 of 7. "], "members": [{"member": "AlCl(CH₃)₂", "note": "F* + AlCl(CH₃)₂ → Cl* + AlF(CH₃)₂. It's on the prepared surface, which can rebuild to a lower form.", "r²SCAN+rVV10": -0.76, "HSE06-D3(BJ)": -0.79, "rev-vdW-DF2": -0.77, "RPBE": -0.63}, {"member": "AlCl₂(CH₃)", "note": "F* + AlCl₂(CH₃) → Cl* + AlFCl(CH₃). It's on the prepared surface, which can rebuild to a lower form.", "r²SCAN+rVV10": -0.78, "HSE06-D3(BJ)": -0.81, "rev-vdW-DF2": -0.79, "RPBE": -0.65, "ωB97M-V": -0.77}, {"member": "AlCl₃", "note": "F* + AlCl₃ → Cl* + AlFCl₂. It's on the prepared surface, which can rebuild to a lower form. Its own record lists a doubt.", "r²SCAN+rVV10": -0.77, "HSE06-D3(BJ)": -0.8, "rev-vdW-DF2": -0.77, "RPBE": -0.63, "ωB97M-V": -0.76}, {"member": "BCl₃", "note": "F* + BCl₃ → Cl* + BFCl₂. It's on the prepared surface, which can rebuild to a lower form. The surface after is in the lowest form that was found with the ligand on that atom, and not the path's own. Its own record lists a doubt.", "r²SCAN+rVV10": -1.19, "rev-vdW-DF2": -1.1, "RPBE": -0.91, "HSE06-D3(BJ)": -1.24, "ωB97M-V": -1.19}, {"member": "BFCl₂", "note": "F* + BFCl₂ → Cl* + BF₂Cl. It's on the prepared surface, which can rebuild to a lower form. The surface after is in the lowest form that was found with the ligand on that atom, and not the path's own. Its own record lists a doubt.", "r²SCAN+rVV10": -1.22, "rev-vdW-DF2": -1.14, "RPBE": -0.93, "HSE06-D3(BJ)": -1.28, "ωB97M-V": -1.22}, {"member": "BF₂Cl", "note": "F* + BF₂Cl → Cl* + BF₃. It's on the prepared surface, which can rebuild to a lower form.", "r²SCAN+rVV10": -1.18, "HSE06-D3(BJ)": -1.25, "rev-vdW-DF2": -1.12, "RPBE": -0.98, "ωB97M-V": -1.17}, {"member": "CCl₄", "note": "F* + CCl₄ → Cl* + CFCl₃. It's on the prepared surface, which can rebuild to a lower form. The surface after is in the lowest form that was found with the ligand on that atom, and not the path's own. Its own record lists a doubt.", "r²SCAN+rVV10": -0.84, "rev-vdW-DF2": -0.72, "RPBE": -0.59, "HSE06-D3(BJ)": -0.88, "ωB97M-V": -0.79}, {"member": "CH₃COCl", "note": "F* + CH₃COCl → Cl* + CH₃COF. It's on the prepared surface, which can rebuild to a lower form. Its own record lists a doubt.", "r²SCAN+rVV10": -0.71, "HSE06-D3(BJ)": -0.81, "rev-vdW-DF2": -0.64, "RPBE": -0.53, "ωB97M-V": -0.76}, {"member": "GaCl₃", "note": "F* + GaCl₃ → Cl* + GaFCl₂. It's on the prepared surface, which can rebuild to a lower form. The surface after is in the lowest form that was found with the ligand on that atom, and not the path's own. Its own record lists a doubt.", "r²SCAN+rVV10": -0.23, "rev-vdW-DF2": -0.21, "RPBE": -0.04, "HSE06-D3(BJ)": -0.27, "ωB97M-V": -0.21}, {"member": "GeCl₄", "note": "F* + GeCl₄ → Cl* + GeFCl₃. It's on the prepared surface, which can rebuild to a lower form.", "r²SCAN+rVV10": -0.47, "HSE06-D3(BJ)": -0.47, "rev-vdW-DF2": -0.41, "RPBE": -0.32, "ωB97M-V": -0.43}, {"member": "HCl", "note": "F* + HCl → Cl* + HF. It's on the prepared surface, which can rebuild to a lower form. Its own record lists a doubt.", "r²SCAN+rVV10": -0.54, "HSE06-D3(BJ)": -0.65, "rev-vdW-DF2": -0.53, "RPBE": -0.42, "ωB97M-V": -0.53}, {"member": "HfCl₄", "note": "F* + HfCl₄ → Cl* + HfFCl₃. It's on the prepared surface, which can rebuild to a lower form. Its own record lists a doubt.", "r²SCAN+rVV10": -0.78, "HSE06-D3(BJ)": -0.82, "rev-vdW-DF2": -0.76, "RPBE": -0.61, "ωB97M-V": -0.77}, {"member": "MoO₂Cl₂", "note": "F* + MoO₂Cl₂ → Cl* + MoO₂FCl. It's on the prepared surface, which can rebuild to a lower form. Its own record lists a doubt.", "r²SCAN+rVV10": -0.49, "HSE06-D3(BJ)": -0.52, "rev-vdW-DF2": -0.48, "RPBE": -0.4, "ωB97M-V": -0.5}, {"member": "NbCl₅", "note": "F* + NbCl₅ → Cl* + NbFCl₄. It's on the prepared surface, which can rebuild to a lower form. The surface after is in the lowest form that was found with the ligand on that atom, and not the path's own. Its own record lists a doubt.", "r²SCAN+rVV10": -0.83, "rev-vdW-DF2": -0.77, "RPBE": -0.63, "HSE06-D3(BJ)": -0.84, "ωB97M-V": -0.85}, {"member": "PCl₃", "note": "F* + PCl₃ → Cl* + PFCl₂. It's on the prepared surface, which can rebuild to a lower form. The surface after is in the lowest form that was found with the ligand on that atom, and not the path's own. Its own record lists a doubt.", "r²SCAN+rVV10": -0.89, "rev-vdW-DF2": -0.8, "RPBE": -0.6, "HSE06-D3(BJ)": -0.92, "ωB97M-V": -0.92}, {"member": "SOCl₂", "note": "F* + SOCl₂ → Cl* + SOFCl. It's on the prepared surface, which can rebuild to a lower form. The surface after is in the lowest form that was found with the ligand on that atom, and not the path's own. Its own record lists a doubt.", "r²SCAN+rVV10": -0.63, "rev-vdW-DF2": -0.53, "RPBE": -0.36, "HSE06-D3(BJ)": -0.72, "ωB97M-V": -0.73}, {"member": "SiCl(CH₃)₃", "note": "F* + SiCl(CH₃)₃ → Cl* + SiF(CH₃)₃. It's on the prepared surface, which can rebuild to a lower form.", "r²SCAN+rVV10": -0.94, "HSE06-D3(BJ)": -0.95, "rev-vdW-DF2": -0.89, "RPBE": -0.77, "ωB97M-V": -0.91}, {"member": "SiCl₂(CH₃)₂", "note": "F* + SiCl₂(CH₃)₂ → Cl* + SiFCl(CH₃)₂. It's on the prepared surface, which can rebuild to a lower form. Its own record lists a doubt.", "r²SCAN+rVV10": -1.01, "HSE06-D3(BJ)": -1.02, "rev-vdW-DF2": -0.95, "RPBE": -0.83, "ωB97M-V": -0.99}, {"member": "SiCl₃(CH₃)", "note": "F* + SiCl₃(CH₃) → Cl* + SiFCl₂(CH₃). It's on the prepared surface, which can rebuild to a lower form.", "r²SCAN+rVV10": -1.06, "HSE06-D3(BJ)": -1.06, "rev-vdW-DF2": -0.99, "RPBE": -0.87, "ωB97M-V": -1.03}, {"member": "SiCl₄", "note": "F* + SiCl₄ → Cl* + SiFCl₃. It's on the prepared surface, which can rebuild to a lower form.", "r²SCAN+rVV10": -1.08, "HSE06-D3(BJ)": -1.08, "rev-vdW-DF2": -1.0, "RPBE": -0.88, "ωB97M-V": -1.05}, {"member": "SiFCl₃", "note": "F* + SiFCl₃ → Cl* + SiF₂Cl₂. It's on the prepared surface, which can rebuild to a lower form.", "r²SCAN+rVV10": -1.09, "HSE06-D3(BJ)": -1.1, "rev-vdW-DF2": -1.02, "RPBE": -0.88, "ωB97M-V": -1.07}, {"member": "SiF₂Cl₂", "note": "F* + SiF₂Cl₂ → Cl* + SiF₃Cl. It's on the prepared surface, which can rebuild to a lower form.", "r²SCAN+rVV10": -1.1, "HSE06-D3(BJ)": -1.12, "rev-vdW-DF2": -1.03, "RPBE": -0.89, "ωB97M-V": -1.07}, {"member": "SiF₃Cl", "note": "F* + SiF₃Cl → Cl* + SiF₄. It's on the prepared surface, which can rebuild to a lower form. The surface after is in the lowest form that was found with the ligand on that atom, and not the path's own. Its own record lists a doubt.", "r²SCAN+rVV10": -1.14, "rev-vdW-DF2": -1.06, "RPBE": -0.84, "HSE06-D3(BJ)": -1.19, "ωB97M-V": -1.12}, {"member": "SiHCl(CH₃)₂", "note": "F* + SiHCl(CH₃)₂ → Cl* + SiHF(CH₃)₂. It's on the prepared surface, which can rebuild to a lower form. Its own record lists a doubt.", "r²SCAN+rVV10": -0.93, "HSE06-D3(BJ)": -0.95, "rev-vdW-DF2": -0.89, "RPBE": -0.75, "ωB97M-V": -0.91}, {"member": "SiHCl₃", "note": "F* + SiHCl₃ → Cl* + SiHFCl₂. Once the gas had left, the ligand moved to another atom. It's on the prepared surface, which can rebuild to a lower form. Its own record lists a doubt.", "r²SCAN+rVV10": -1.09, "HSE06-D3(BJ)": -1.11, "rev-vdW-DF2": -1.01, "RPBE": -0.8, "ωB97M-V": -1.07}, {"member": "SiH₂Cl₂", "note": "F* + SiH₂Cl₂ → Cl* + SiH₂FCl. It's on the prepared surface, which can rebuild to a lower form.", "r²SCAN+rVV10": -0.99, "HSE06-D3(BJ)": -1.01, "rev-vdW-DF2": -0.94, "RPBE": -0.79, "ωB97M-V": -0.98}, {"member": "SnCl₂", "note": "F* + SnCl₂ → Cl* + SnFCl. It's on the prepared surface, which can rebuild to a lower form. Its own record lists a doubt.", "r²SCAN+rVV10": -0.34, "HSE06-D3(BJ)": -0.36, "rev-vdW-DF2": -0.32, "RPBE": -0.14, "ωB97M-V": -0.33}, {"member": "SnCl₄", "note": "F* + SnCl₄ → Cl* + SnFCl₃. It's on the prepared surface, which can rebuild to a lower form. Its own record lists a doubt.", "r²SCAN+rVV10": -0.26, "HSE06-D3(BJ)": -0.27, "rev-vdW-DF2": -0.22, "RPBE": -0.07, "ωB97M-V": -0.22}, {"member": "TaCl₅", "note": "F* + TaCl₅ → Cl* + TaFCl₄. It's on the prepared surface, which can rebuild to a lower form.", "r²SCAN+rVV10": -0.85, "HSE06-D3(BJ)": -0.84, "rev-vdW-DF2": -0.8, "RPBE": -0.72, "ωB97M-V": -0.85}, {"member": "TiCl₄", "note": "F* + TiCl₄ → Cl* + TiFCl₃. It's on the prepared surface, which can rebuild to a lower form. Its own record lists a doubt.", "r²SCAN+rVV10": -0.79, "HSE06-D3(BJ)": -0.84, "rev-vdW-DF2": -0.75, "RPBE": -0.62, "ωB97M-V": -0.81}, {"member": "WCl₆", "note": "F* + WCl₆ → Cl* + WFCl₅. It's on the prepared surface, which can rebuild to a lower form.", "r²SCAN+rVV10": -0.8, "HSE06-D3(BJ)": -0.77, "rev-vdW-DF2": -0.72, "RPBE": -0.67}, {"member": "ZrCl₄", "note": "F* + ZrCl₄ → Cl* + ZrFCl₃. It's on the prepared surface, which can rebuild to a lower form. Its own record lists a doubt.", "r²SCAN+rVV10": -0.77, "HSE06-D3(BJ)": -0.82, "rev-vdW-DF2": -0.76, "RPBE": -0.62, "ωB97M-V": -0.79}], "agreement": {"margin": 0.03, "all methods but RPBE": {"on_each_member's_sign": {"agree": 32, "disagree": 0}, "on_each_pair's_order": {"agree": 414, "disagree": 10, "too_close_to_tell": 72}}, "all methods": {"on_each_member's_sign": {"agree": 32, "disagree": 0}, "on_each_pair's_order": {"agree": 395, "disagree": 26, "too_close_to_tell": 75}}, "HSE06-D3(BJ) against r²SCAN+rVV10": {"on_each_member's_sign": {"agree": 32, "disagree": 0}, "on_each_pair's_order": {"agree": 436, "disagree": 1, "too_close_to_tell": 59}, "mean_difference": -0.0316, "mean_absolute_difference_as_percent_of_the_mean_size": 4.1, "mean_absolute_difference_in_changes_between_members_as_percent_of_their_mean_size": 11.2}, "rev-vdW-DF2 against r²SCAN+rVV10": {"on_each_member's_sign": {"agree": 32, "disagree": 0}, "on_each_pair's_order": {"agree": 432, "disagree": 6, "too_close_to_tell": 58}, "mean_difference": 0.0519, "mean_absolute_difference_as_percent_of_the_mean_size": 6.4, "mean_absolute_difference_in_changes_between_members_as_percent_of_their_mean_size": 12.6}, "ωB97M-V against r²SCAN+rVV10": {"on_each_member's_sign": {"agree": 30, "disagree": 0}, "on_each_pair's_order": {"agree": 392, "disagree": 0, "too_close_to_tell": 43}, "mean_difference": 0.00633, "mean_absolute_difference_as_percent_of_the_mean_size": 2.8, "mean_absolute_difference_in_changes_between_members_as_percent_of_their_mean_size": 9.7}, "RPBE against r²SCAN+rVV10": {"on_each_member's_sign": {"agree": 32, "disagree": 0}, "on_each_pair's_order": {"agree": 416, "disagree": 13, "too_close_to_tell": 67}, "mean_difference": 0.193, "mean_absolute_difference_as_percent_of_the_mean_size": 23.3, "mean_absolute_difference_in_changes_between_members_as_percent_of_their_mean_size": 20.8}}}]}